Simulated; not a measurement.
{"formula": "CaHfTi2O7", "space_group": "P-1", "property": "point defect", "of": {"defect": "Li on Ca's site", "site": ["Ca", "2i", 0.0002, 0.2451, 0.0095]}, "method": {"name": "DD-RSH-CAM supercell at one k-point, with the atoms held where r²SCAN left them after a search in PBEsol, and corrected for its size", "program": "VASP 6.6.1, with our DFT code for the band gap and the permittivities, and pydefect 0.10.1 for the correction", "known_error": "Four deep acceptors' levels were 0.4 to 1.2 eV deeper than measured."}, "notes": ["VASP then ran DD-RSH-CAM on four of the defect's structures and on the perfect cell, with the atoms held. Those are the states that were stable in r²SCAN or might become so, and the hybrid hasn't tested any other charge. The valence-band top is the perfect cell's highest level, moved by r²SCAN's step from its k-point to the true top, and the gap of 5.9 eV is DD-RSH-CAM's by our DFT code. These values leave out spin–orbit coupling, which hardly changes the ground state's gap. DD-RSH-CAM's share of exact exchange falls from 100% at short range to 20% at long range, which is the inverse of the crystal's electronic permittivity, and is half way between at 0.3 Å. Where a band edge is made of d levels whose shell isn't full, DD-RSH-CAM's gap can be far too wide: by 1 to 3 eV in the monoxides from MnO to NiO (Liu et al., 2020, J. Phys.: Condens. Matter 32, 015502). In our tests it is 0.7 eV too wide in TiO₂, whose shell is empty, and in LiCoO₂, whose cobalt has no moment, it is 6.5 eV where HSE06 gives 4.2.", "This Li has no valence electron left to give once the defect's charge is −1, so at +1 the further holes are on the host's atoms. Only the nearest neighbours are listed, so longer bonds may be left out.", "The remaining notes are on the crystal's structure and ground state.", "In a wide-gap oxide of Ti, V, Nb, Ta, Mo or W, the gap in r²SCAN is typically 0 to 15% below the measured edge of absorption, by our tests."], "caution": "Some of these results are doubtful; see the notes after them.", "structure": {"cell": {"a": 7.188, "b": 7.216, "c": 11.335, "alpha": 81.03, "beta": 80.87, "gamma": 60.64}, "sites": [["Ca", "2i", 0.0002, 0.2451, 0.0095], ["Ca", "2i", 0.2527, 0.4995, 0.4998], ["Hf", "2i", 0.2544, 0.9989, 0.4756], ["Hf", "2i", 0.4993, 0.7551, 0.9739], ["Ti", "2i", 0.0838, 0.4774, 0.2531], ["Ti", "2i", 0.1272, 0.8768, 0.2454], ["Ti", "2i", 0.3589, 0.6341, 0.7475], ["Ti", "2i", 0.374, 0.1287, 0.7515], ["O", "2i", 0.0381, 0.882, 0.4178], ["O", "2i", 0.0666, 0.2226, 0.7858], ["O", "2i", 0.0775, 0.838, 0.7825], ["O", "2i", 0.1111, 0.3256, 0.4015], ["O", "2i", 0.1655, 0.3927, 0.1032], ["O", "2i", 0.2111, 0.8764, 0.0706], ["O", "2i", 0.2444, 0.4458, 0.7219], ["O", "2i", 0.2991, 0.5553, 0.2784], ["O", "2i", 0.3397, 0.9248, 0.2933], ["O", "2i", 0.3774, 0.1166, 0.5823], ["O", "2i", 0.3798, 0.705, 0.5734], ["O", "2i", 0.3808, 0.1247, 0.9207], ["O", "2i", 0.3841, 0.5344, 0.9163], ["O", "2i", 0.4438, 0.8353, 0.792]], "relaxed_in": "r²SCAN", "starting_structure": "a guess, made by putting other elements into another crystal's structure, and relaxing or resizing it with learned potentials"}, "values": {"host_band_gap_eV": 5.85, "stable_charges": [2, 1, -1], "transition_levels": [{"charges": "+2/+1", "above_valence_band_eV": 1.79, "below_conduction_band_eV": 4.06}, {"charges": "+1/-1", "above_valence_band_eV": 1.94, "below_conduction_band_eV": 3.92}]}, "ground_state": {"method": "r²SCAN", "program": "our DFT code", "energy_above_hull_meV_per_atom": 0, "magnetic_order": "none"}, "notes_on_the_results": {"notes": ["Charges from +3 to −1 were calculated, in a supercell of 132 atoms whose images lie 12.4 Å apart. There, at one mean-value k-point, away from Γ, VASP relaxed 17 defect structures with PBEsol, and then, with r²SCAN, the best at each charge that the defect held. A relaxation stops, often at its first step in the second functional, once it is predicted to gain under 4 meV more in the first or 8 meV in the second, and that gain is counted. One that runs out of steps may have up to 50 meV left. The size correction (after Kumagai and Oba) uses a static permittivity of 37 to 56 by axis. Of two sites it is on the one that is lowest at a charge of −1, by 0.12 eV in PBEsol. Its other charges were started only there, and on another site its levels may differ.", "As the Fermi level rises through the gap, the defect's charge goes from +2 to +1, then −1. (+2/+1) lies 1.79 eV above the valence-band top and 4.06 eV below the conduction-band bottom. (+1/−1) lies 1.94 eV above the valence-band top and 3.92 eV below the conduction-band bottom. It takes more than one electron at once (negative U), and there the charge 0 lies 0.22 eV higher.", "Counting from the valence-band top, the study from r²SCAN's energies, in HSE06's gap of 4.6 eV, has (+2/+1) at 1.07 eV; (+1/−1) at 1.13 eV. That puts (+2/+1) 3.57 eV and (+1/−1) 3.51 eV below HSE06's conduction-band bottom.", "At a charge of −1, it has 4 O at 2.01 to 2.55 Å, where Ca had 8 O at 2.38 to 2.52 Å (of which 4 O are now 2.75 to 3.04 Å away), and lies 0.5 Å off the site. At a charge of +1, it has 7 O at 1.95 to 2.63 Å, where Ca had 8 O at 2.38 to 2.52 Å (of which 1 O is now 2.75 Å away), and lies 0.4 Å off the site, and one O atom has moved 1.4 Å off its site, and two O have formed a bond of 1.48 Å. At a charge of +2, with one unpaired electron and 91% of the atoms' spin on two O, it has 5 O at 2.03 to 2.49 Å, where Ca had 8 O at 2.38 to 2.52 Å (of which 3 O are now 2.67 to 3.09 Å away), and lies 0.6 Å off the site, and one O atom has moved 1.4 Å towards the defect's site, and two O have formed a bond of 1.36 Å.", "At a charge of +2, DD-RSH-CAM leaves a force of 2.0 eV/Å, net of any in the perfect cell, on an atom, so that state might gain up to some tenths of an eV by relaxing."]}, "run_times": {"this_property": ["Our DFT code, r²SCAN DFPT permittivity and Born charges with their ground state (44 atoms, 24 k-points, further k-points of its own for the field's response): 93 s on 16 vCPUs (Intel Xeon).", "Our DFT code, RPA@r²SCAN dielectric matrix at one q-point with its ground state (44 atoms, 4 k-points, 2,102 empty bands, 100 eV screening cutoff): 5.9 min on 16 vCPUs (Intel Xeon).", "Our DFT code, DD-RSH-CAM single point (44 atoms, 12 k-points): 2.9 min on 16 vCPUs (AMD EPYC).", "Our DFT code, DD-RSH-CAM's screened stand-in single point with band energies (44 atoms, 12 k-points, bands at 5 k-points): 11 min on 16 vCPUs (Intel Xeon).", "Our DFT code, r²SCAN single point (44 atoms, 24 k-points): 7 s on 16 vCPUs (AMD EPYC).", "Our DFT code, HSE06 single point with band energies (44 atoms, 12 k-points, bands at 5 k-points): 4.2 min on 16 vCPUs (AMD EPYC).", "Our DFT code, r²SCAN single point with band energies (44 atoms, 48 k-points, bands at 4 k-points): 13 s on 16 vCPUs (AMD EPYC).", "Our DFT code, r²SCAN DFPT Γ-point phonons, permittivity and Born charges with their ground state (44 atoms, 24 k-points, further k-points of its own for the field's response): 12 min on 16 vCPUs (Intel Xeon).", "pydefect, finite-size charge corrections, 30 runs: 2 to 4 s each on 4 vCPUs, summing to 73 s.", "Its runs, timed or not, include those on the perfect crystal, and the semilocal search for the defect's structures."]}}